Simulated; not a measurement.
{"formula": "Cs7Ni4F15", "space_group": "P2_1/c", "property": "electronic permittivity and Born charges", "method": {"name": "HSE06 perturbation theory, with the ions held, on the structure from r²SCAN+U (U = 2.4 eV on Ni), in its magnetic order", "program": "dft", "known_error": "In our tests of HSE06 on 15 magnetic insulators, beside four in which it gave no value or didn't finish, the electronic permittivity was typically 6% from the measured one, and no crystal's mean error was much over 10%, except in two compounds of Eu, whose values were 20 and 51% too high."}, "notes": ["The indices and the reflectance, at normal incidence, hold well below the gap and above the vibrations, and the polarisability is by Clausius and Mossotti's relation. A single permittivity is a mean over directions, and the single index and the reflectance follow from the mean electronic permittivity. The principal indices are listed lowest first, and the birefringence is their spread.", "Tensors have x along a and y in the plane of a and b, and a Born tensor is that of the atom at its site's listed position, with a row for each direction of the field. An element's sites are numbered in the structure's order.", "The structure's stability wasn't tested in HSE06.", "The remaining notes are on the crystal's structure and ground state.", "In our tests on five chlorides and bromides, the gap in r²SCAN with a U was up to 1.5 eV too narrow. We have tested no fluoride, whose gap may be several eV too narrow.", "r²SCAN+U can choose the wrong magnetic order, or give one to a crystal that really has none."], "values": {"electronic_permittivity": 2.33, "refractive_index": 1.53, "principal_refractive_indices": [1.523, 1.524, 1.533], "birefringence": 0.009, "reflectance_below_the_gap": 0.043, "electronic_polarisability_Å3_per_formula_unit": 36.0, "electronic_permittivity_tensor": [[2.33, 0, -0.01], [0, 2.32, 0], [-0.01, 0, 2.34]], "born_charges_e": [{"site": "Cs1", "mean": 1.36, "tensor": [[1.2, -0.14, 0.2], [-0.14, 1.51, 0.02], [0.21, 0.03, 1.38]]}, {"site": "Cs2", "mean": 1.36, "tensor": [[1.35, -0.09, -0.09], [-0.09, 1.37, -0.07], [-0.09, -0.06, 1.36]]}, {"site": "Cs3", "mean": 1.36, "tensor": [[1.46, 0.06, 0.14], [0.05, 1.47, -0.01], [0.14, -0.02, 1.14]]}, {"site": "Cs4", "mean": 1.37, "tensor": [[1.46, 0.09, -0.15], [0.09, 1.15, 0.05], [-0.14, 0.06, 1.48]]}, {"site": "Ni1", "mean": 2.09, "tensor": [[2.06, 0.04, -0.15], [0.06, 2.0, -0.01], [-0.15, 0, 2.21]]}, {"site": "Ni2", "mean": 2.05, "tensor": [[2.01, 0, -0.15], [0.01, 1.95, -0.04], [-0.16, -0.04, 2.19]]}, {"site": "F1", "mean": -1.19, "tensor": [[-0.96, 0.26, 0.11], [0.26, -1.55, -0.28], [0.12, -0.27, -1.07]]}, {"site": "F2", "mean": -1.16, "tensor": [[-1.2, -0.11, 0.04], [-0.13, -1.05, -0.06], [0.06, -0.07, -1.23]]}, {"site": "F3", "mean": -1.2, "tensor": [[-1.44, -0.17, 0.06], [-0.16, -1.09, -0.02], [0.04, -0.02, -1.08]]}, {"site": "F4", "mean": -1.19, "tensor": [[-0.98, -0.13, -0.19], [-0.14, -1.07, -0.3], [-0.2, -0.31, -1.53]]}, {"site": "F5", "mean": -1.17, "tensor": [[-1.08, -0.01, 0.11], [0, -1.26, -0.01], [0.13, 0, -1.17]]}, {"site": "F6", "mean": -1.16, "tensor": [[-1.25, 0.1, 0.03], [0.09, -1.04, 0.07], [0.05, 0.06, -1.2]]}, {"site": "F7", "mean": -1.21, "tensor": [[-1.1, 0.1, 0.15], [0.1, -1.36, -0.16], [0.14, -0.14, -1.17]]}, {"site": "F8", "mean": -1.21, "tensor": [[-1.41, -0.17, 0.04], [-0.17, -1.06, -0.01], [0.02, -0.01, -1.16]]}]}, "structure": {"cell": {"a": 7.873, "b": 10.876, "c": 11.466, "beta": 92.79}, "sites": [["Cs", "2a", 0, 0, 0], ["Cs", "4e", 0.1625, 0.1542, 0.3036], ["Cs", "4e", 0.3305, 0.0045, 0.6678], ["Cs", "4e", 0.4973, 0.1805, 0.0275], ["Ni", "4e", 0.0768, 0.6623, 0.9296], ["Ni", "4e", 0.2575, 0.6729, 0.7299], ["F", "2c", 0, 0, 0.5], ["F", "4e", 0.0216, 0.6021, 0.7614], ["F", "4e", 0.1478, 0.2357, 0.5554], ["F", "4e", 0.1676, 0.7353, 0.0834], ["F", "4e", 0.1698, 0.691, 0.337], ["F", "4e", 0.3099, 0.5928, 0.8941], ["F", "4e", 0.3308, 0.5272, 0.6439], ["F", "4e", 0.4843, 0.7485, 0.7229]], "relaxed_in": "r²SCAN+U (U = 2.4 eV on Ni)", "starting_structure": "a calculated one from the Materials Project"}, "ground_state": {"method": "r²SCAN+U", "program": "dft", "energy_above_hull_meV_per_atom": 0, "magnetic_order": "antiferromagnetic"}, "run_times": {"this_property": ["HSE06 single point (52 atoms, 4 k-points, spin-polarised): 84 s on 16 vCPUs (AMD EPYC).", "HSE06 DFPT permittivity and Born charges with their ground state (52 atoms, 4 k-points, further k-points of its own for the field's response, spin-polarised): 9.8 min on 32 vCPUs (AMD EPYC).", "Together these used 5.6 vCPU-hours."]}}